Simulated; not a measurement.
{"fragment": "NH3", "formula": "H3N", "covered_by": "CH3*, 7 in the cell, or 6.9 a nm²", "face": "Ru(0001)", "about": "Part of a network of reactions for the thermal atomic layer deposition of Ru on itself. The slab was cut from the crystal at rev-vdW-DF2's lattice (a = 2.711, c = 4.276 Å), and is 6.4 Å thick, with its lowest 50% of atoms held. In rev-vdW-DF2's tests of this slab with Cl, CO and an adatom, a finer k-mesh than the energies' moved an energy of adsorption by up to 0.01 eV (0.5%), a wider cell (where the site was the same) by 0.01 eV (0.6%), and more held layers by 0.07 eV (3.3%), where the percentages are of those energies' mean size.", "method": "Plane-wave PAW DFT in our DFT code. rev-vdW-DF2 made the structures and vibrations, from starts that learned potentials proposed, and r²SCAN+rVV10, optB88-vdW and RPBE are single points on those structures. optB88-vdW is close kin to rev-vdW-DF2, so their agreement shows little. RPBE has no dispersion, so it binds large fragments too weakly, to the slab and to each other. A star marks what is adsorbed. Energies are electronic, with no zero-point energy unless they say so. PET-MAD ran with D3 dispersion. The slab is Ru64, with its lowest 32 atoms held, in a cell of 1.02 nm² by 22.5 Å, with a dipole correction. Its k-mesh is 2×2 shifted for structures and 3×3 shifted for energies, which are extrapolated from a Gaussian smearing of 0.2 eV. Each energy had a search for lower electronic states. rev-vdW-DF2's also tested for a magnet, and the other methods have spin only where it found one. In a bond or a structure the slab's atoms are marked (s) and the layer's (l), and z is from the slab's highest atom under the layer alone. Atoms count as bonded within 1.22 times the sum of their covalent radii plus 0.1 Å, and hollows of different stacking aren't told apart. Wavenumbers are with the slab held still, so by the reduced mass the stretch of a bond to one of its atoms is too low, by up to about half where that atom is much the lighter. The layer is held still too, so the stretch of a heavy atom's bond to one of its light atoms can be several times too low. The layer's copies are spectators, and whatever the equation names is added to them. Every structure has that same count, which stay whole on the slab but are arranged anew, and its energy is taken against the layer alone, as its own search arranged it, which needn't be the lowest way. What is added can squeeze the spectators into the rest of a small cell, which can cost more than on a wide face at this coverage. Only a metal atom that is added, bare or in a complex, may bond to spectators, and not if one of its ligands is their like. Any other bond to one counts as another species, and so as another step. Whether such a layer would form, or last at a process's temperature, isn't tested here.", "the_layer_alone_in_rev-vdW-DF2": {"copies_by_their_bonds": {"C to 3 Ru": 4, "C to 1 Ru": 2, "C to 2 Ru": 1}}, "known_errors": ["Against 9 binding energies of H, O and small molecules on Ru, Rh and Ir, derived from measurements, the mean absolute error was 0.33 eV (29% of the mean size) in rev-vdW-DF2, 0.49 (43%) in r²SCAN+rVV10, 0.33 (29%) in optB88-vdW and 0.29 (25%) in RPBE. In rev-vdW-DF2, all of them were too strong. RPBE's error is mostly that of NH₃ and two alkanes, which it binds too weakly or not at all. In rev-vdW-DF2, 7 differences between them of over 0.2 eV (0.61 on average) were 25% off, and 100% had the right sign. So rev-vdW-DF2 missed our pass mark (0.2 eV and 25%, with differences under 50% off and 85% right in sign). Trends between faces are barely tested. No measured case had a halogen, a precursor or a large ligand, or was on Mo or a compound.", "That check is of clean faces. Among spectators only two values were checked, water's binding among O on Ru and CO's barrier to burning among O on Rh (with 0.44 of a layer, against the measured 0.5), and the mean absolute error was 0.18 eV (20% of the mean size) in rev-vdW-DF2, 0.33 (37%) in r²SCAN+rVV10, 0.18 (21%) in optB88-vdW and 0.27 (30%) in RPBE. These are too few for a pass.", "A lower arrangement may exist. A fragment that is no step's reactant has seldom had such a start.", "Of 161 random states and tops on covered faces, a search twice as long from another seed found one lower by over 0.1 eV for 29 (18%), by 1.12 eV at most, and only a higher one for 25. It found one for 1 of the 2 that had none.", "In 14 random cases with no spin in the narrower cells, VASP's r²SCAN+rVV10 gave the saddles' heights over their two ends within 0.008 eV of this program's on average (1.0% of their mean size), and 0.04 eV at worst."], "search": "The learned potential PET-MAD relaxed 72 starts, and then 32 changes to the lowest. Another learned potential relaxed the lowest again. DFT relaxed 4 of the proposed structures.", "reaction": "NH3(g) → NH3*", "its_energy_eV": {"covered": {"rev-vdW-DF2": -0.8, "r²SCAN+rVV10": -0.91, "optB88-vdW": -0.86, "RPBE": -0.14, "range": "0.77 eV, 114% of their mean size (0.11 eV without RPBE)", "signs": "agree"}, "clean": {"rev-vdW-DF2": -1.19, "r²SCAN+rVV10": -1.3, "optB88-vdW": -1.17, "RPBE": -0.64}}, "rise_from_the_clean_face_eV": {"rev-vdW-DF2": 0.38, "r²SCAN+rVV10": 0.39, "optB88-vdW": 0.31, "RPBE": 0.5, "range": "0.19 eV, 48% of their mean size (0.08 eV without RPBE)", "signs": "agree"}, "in_rev-vdW-DF2": {"bonded": "N to 1 Ru", "bonded_on_the_clean_face": "N to 1 Ru", "bonds_to_the_slab_Å": {"N1–Ru(s)": [2.22]}, "own_bonds_Å": {"N1–H2": 1.02, "N1–H3": 1.02, "N1–H4": 1.02}, "bader_charge_e": 0.12, "bader_charges_e": {"N1": -1.0, "H2": 0.37, "H3": 0.37, "H4": 0.37}, "work_function_eV": {"the_layer_alone": 4.08, "with_it": 3.76}, "wavenumbers_cm-1": "140 157 181 314 540 544 1132 1576 1581 3323 3434 3435", "to_the_nearest_spectators_Å": ["H4–H(l) 2.26", "H3–H(l) 2.27", "H3–H(l) 2.32"], "structure_Å": "N1 0.00 0.00 2.21; H2 0.00 0.95 2.60; H3 -0.83 -0.50 2.55; H4 0.83 -0.49 2.55; Ru(s) 0.00 0.04 -0.01; H(l) 2.74 0.64 2.09; H(l) -2.74 0.64 2.09; H(l) -1.81 -2.54 2.07"}, "run_times": ["a search for a fragment's layers with the learned potential PET-MAD (120 atoms): 2,572 s on 16 vCPUs (AMD EPYC).", "anneals by molecular dynamics, and relaxations with a learned potential, and not DFT (92 atoms): 92 s on one shared H100.", "relaxations with a learned potential, and not DFT, 2 runs (92 to 96 atoms): 1 to 2 s each on one shared H100.", "rev-vdW-DF2 relaxation of a slab in our DFT code, 8 runs (92 to 96 atoms): 46 to 116 s each on 16 vCPUs (AMD EPYC).", "rev-vdW-DF2 single point on a slab in our DFT code, with a search for lower electronic states, 3 runs (92 to 96 atoms): 49 to 399 s each on 16 vCPUs (AMD EPYC, Intel Xeon).", "a search for a fragment's poses with the learned potential PET-MAD (68 atoms): 71 s on 16 vCPUs (AMD EPYC).", "a search for a fragment's poses among spectators with the learned potential PET-MAD (96 atoms): 302 s on 16 vCPUs (Intel Xeon).", "r²SCAN+rVV10 single point on a slab in our DFT code, with a search for lower electronic states, 2 runs (92 to 96 atoms): 120 to 165 s each on 16 vCPUs (AMD EPYC).", "optB88-vdW single point on a slab in our DFT code, with a search for lower electronic states, 2 runs (92 to 96 atoms): 42 to 129 s each on 16 vCPUs (AMD EPYC, Intel Xeon).", "RPBE single point on a slab in our DFT code, with a search for lower electronic states, 2 runs (92 to 96 atoms): 34 s each on 16 vCPUs (AMD EPYC).", "rev-vdW-DF2 force constants of an adsorbate by finite differences in our DFT code (96 atoms): 289 s on 16 vCPUs (Intel Xeon)."]}